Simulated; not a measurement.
{"formula": "SrAgSn", "space_group": "P-6m2", "property": "electron–phonon coupling and superconductivity", "method": {"name": "An attempt at harmonic phonons and their coupling to the electrons by linear response in r²SCAN, without spin–orbit coupling", "program": "dft", "known_error": "In our tests, several metals that have been made had an imaginary phonon in PBEsol, and of the 48 that didn't, three had one in r²SCAN."}, "caution": "The crystal's structure or ground state is in some doubt; see the notes after the results.", "structure": {"cell": {"a": 4.92, "c": 3.962}, "sites": [["Sr", "1a", 0, 0, 0], ["Ag", "1d", "1/3", "2/3", 0.5], ["Sn", "1f", "2/3", "1/3", 0.5]], "relaxed_in": "r²SCAN", "starting_structure": "a calculated one from the Alexandria database"}, "values": {"electron_phonon_coupling_lambda": null, "superconducting_temperature_K": null}, "ground_state": {"method": "r²SCAN", "program": "dft", "energy_above_hull_meV_per_atom": 20, "magnetic_order": "none"}, "notes_on_the_results": {"notes": ["No value is given. In r²SCAN it has an imaginary harmonic phonon, of 3.7i meV at q = (0.33, 0.33, 0.33) in the reciprocal axes of the cell that is given. The crystal may distort, or be held by its atoms' own motion, or the functional may be wrong. A mode this small can also come from too few k-points. In that phonon, Sn has 79% of the atoms' mean square displacement and Sr 21%. That displacement is 79% along c and 21% in the plane of a and b. Of the mean square motion between Sn and its nearest neighbours (Ag), nearly all is across the bonds.", "The remaining notes are on the crystal's structure and ground state.", "The crystal lies 20 meV per atom above another structure of this formula, one built by analogy with a form of EuAgSn, in space group Imm2."]}, "run_times": {"this_property": ["r²SCAN single point (3 atoms, 150 k-points): 5 s on 4 vCPUs (Intel Xeon).", "r²SCAN relaxation (3 atoms, 640 k-points, 4 steps): 17 s on 4 vCPUs (Intel Xeon).", "r²SCAN relaxation (3 atoms, 3,332 k-points, 4 steps): 10 s on 16 vCPUs (Intel Xeon).", "r²SCAN DFPT electron–phonon coupling with its ground state, Boltzmann resistivity and Eliashberg equations, stopped early after an imaginary phonon (3 atoms, 9×9×9 k-mesh, 3×3×3 q-mesh): 91 s on 16 vCPUs (Intel Xeon).", "Together these used 28 vCPU-minutes."]}}